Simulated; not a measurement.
{"formula": "FeW3(PO4)6", "space_group": "P1", "property": "band gap", "method": {"name": "HSE06, without phonons or spin–orbit coupling", "program": "dft", "known_error": "In our tests on 44 magnetic insulators of 3d metals, HSE06 missed the measured gap, mostly an edge of absorption, by 0.7 eV on average, and was usually too wide."}, "notes": ["Those differ slightly, which adds to the error of any difference between the runs, and can by itself fail a check.", "The least direct gap is taken within one spin.", "HSE06's band edges were sought on its k-mesh, at points where the ground state's bands lie at or near their edges, and where its own levels pointed to a narrower gap. So a place that symmetry doesn't fix is usually taken from those bands, and is only rough.", "Spin–orbit coupling, which is left out, may change this gap.", "An atomic sphere holds only a third to three quarters of a 4d or 5d ion's spin.", "Coordinates of k are in the reciprocal axes of the conventional cell.", "The remaining notes are on the crystal's structure and ground state.", "The gap in r²SCAN+U may be too narrow, but a U on Mo or W can also open a gap in a crystal that is really a metal.", "The magnetic orders were compared without spin–orbit coupling, which is strong on W, and can change which is lowest.", "r²SCAN+U can choose the wrong magnetic order, or give one to a crystal that really has none.", "With a U, an order of the d orbitals can distort a crystal far more than it really does."], "caution": "Some of these results are doubtful; see the notes after them.", "structure": {"cell": {"a": 8.557, "b": 8.57, "c": 8.818, "alpha": 118.71, "beta": 90.03, "gamma": 119.8}, "sites": [["Fe", "1a", 0, 0, 0], ["W", "1a", 0.2133, 0.4262, 0.6469], ["W", "1a", 0.5029, 0.9986, 0.496], ["W", "1a", 0.7132, 0.4202, 0.1384], ["P", "1a", 0.1127, 0.4914, 0.3124], ["P", "1a", 0.3198, 0.2095, 0.8195], ["P", "1a", 0.3873, 0.2086, 0.3151], ["P", "1a", 0.6088, 0.9307, 0.8274], ["P", "1a", 0.8272, 0.9311, 0.3204], ["P", "1a", 0.8892, 0.4962, 0.8181], ["O", "1a", 0.0803, 0.5217, 0.794], ["O", "1a", 0.1156, 0.3176, 0.1526], ["O", "1a", 0.1399, 0.4982, 0.4872], ["O", "1a", 0.1609, 0.0497, 0.8445], ["O", "1a", 0.2143, 0.0482, 0.153], ["O", "1a", 0.2638, 0.7107, 0.3474], ["O", "1a", 0.291, 0.3699, 0.8145], ["O", "1a", 0.3492, 0.3348, 0.4909], ["O", "1a", 0.3578, 0.0952, 0.6437], ["O", "1a", 0.4499, 0.7147, 0.7941], ["O", "1a", 0.4515, 0.0852, 0.3506], ["O", "1a", 0.508, 0.3572, 0.9822], ["O", "1a", 0.5574, 0.3815, 0.3014], ["O", "1a", 0.5567, 0.9311, 0.6573], ["O", "1a", 0.6004, 0.104, 0.9928], ["O", "1a", 0.6331, 0.8876, 0.343], ["O", "1a", 0.7394, 0.2904, 0.6375], ["O", "1a", 0.7968, 0.9612, 0.8471], ["O", "1a", 0.821, 0.7325, 0.2809], ["O", "1a", 0.8538, 0.9688, 0.1702], ["O", "1a", 0.8623, 0.4552, 0.9699], ["O", "1a", 0.8918, 0.6854, 0.8523], ["O", "1a", 0.9181, 0.4651, 0.276], ["O", "1a", 0.9847, 0.1245, 0.5046]], "relaxed_in": "r²SCAN+U (U = 2.5 eV on Fe and 3 eV on W)", "starting_structure": "a calculated one from the Materials Project"}, "values": {"band_gap_eV": 1.46, "gap_type": "indirect", "valence_top_at": "zone-boundary point k = (0.5, 0, −0.5)", "conduction_bottom_at": "zone-boundary point k = (0, 0.5, 0)", "least_direct_gap_eV": 1.52, "least_direct_gap_at": "near k = (0.05, 0.26, 0)", "band_gap_with_spin_orbit_eV": null, "sizes_of_the_largest_moments_within_atomic_spheres_μB": {"Fe": 4.13, "W": 0.43}}, "ground_state": {"method": "r²SCAN+U", "program": "dft", "energy_above_hull_meV_per_atom": 3, "band_gap_eV": 1.43, "band_gap_with_spin_orbit_eV": 1.41, "magnetic_order": "ferrimagnetic"}, "notes_on_the_results": {"notes": ["Both edges belong to the minority spin.", "HSE06 can hold up moments and open a false gap in a compound of a 4d or 5d metal that is really a metal, as many ruthenates and molybdates are.", "HSE06 with spin–orbit coupling isn't set up here for magnets. The change that the coupling makes in r²SCAN+U would leave a gap of 1.44 eV, but what it does to this partly filled shell there needn't hold in HSE06.", "The remaining notes are on the crystal's structure and ground state.", "The crystal's relaxation began in space group R3 with 34 atoms in the primitive cell, and didn't keep that symmetry."]}, "run_times": {"this_property": ["HSE06 single point with band energies (34 atoms, 3×3×3 k-mesh, bands at 9 k-points, spin-polarised): 2.1 min on 32 vCPUs (AMD EPYC).", "PBEsol+U single point, 2 runs (34 atoms, 8 k-points, spin-polarised): 28 to 32 s each on 4 vCPUs (AMD EPYC).", "PBEsol+U search for the lowest filling of the orbitals (34 atoms, 8 k-points, spin-polarised, light settings): 3.1 min on 4 vCPUs (AMD EPYC).", "HSE06 single point with band energies (34 atoms, 3×3×3 k-mesh, bands at 9 k-points, spin-polarised): 13 min on 32 vCPUs (AMD EPYC).", "Together these used 8.6 vCPU-hours."]}}